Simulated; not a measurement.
{"formula": "K2Mn(CO3)2", "space_group": "R-3m", "property": "magnetic ground state among collinear orders", "method": {"name": "r²SCAN+U (U = 1.7 eV on Mn)", "program": "dft", "known_error": "On oxides and halides with a U in our tests, it told rightly whether a magnet has a net moment or is an antiferromagnet in 158 of 184, missed measured ordered moments by 0.3 μB on average, and gave an order to 10 of 11 that really have none. Its competing phases and elements may have used any of our builds. Put on one zero, their energies agreed within 0.13 meV per atom in nine of ten, but about one magnetic run in fifty ended in another state."}, "notes": ["The moments are spins alone, and a site's is that within a sphere whose radius is about 0.4 of its atom's shortest bond.", "In our tests on oxides of divalent Mn or Ni, the gap in r²SCAN with a U was mostly too narrow, by up to 1.8 eV.", "The nearest spins form triangles, whose three spins can't all be opposed. So a non-collinear order, which this search leaves out, may be lower."], "caution": "Some of these results are doubtful; see the notes after them.", "values": {"magnetic_order": "antiferromagnetic", "kind_of_order_is_decided_in_this_method": true, "net_moment_μB_per_formula_unit": 0.0, "site_moments_μB": {"Mn": [4.3, -4.3]}, "list_of_orders": [{"order": "the ground state's order (spins opposed in 2/3 of the Mn–Mn pairs at 5.25 Å and 2/3 at 6.55 Å)", "energy_meV_per_magnetic_atom": -8.5}, {"order": "spins opposed in 2/3 of the Mn–Mn pairs at 5.25 Å and 1/3 at 6.55 Å", "energy_meV_per_magnetic_atom": -8.5}, {"order": "spins opposed in none of the Mn–Mn pairs at 5.25 Å and all at 6.55 Å", "energy_meV_per_magnetic_atom": -0.1}, {"order": "parallel spins", "energy_meV_per_magnetic_atom": 0}]}, "structure": {"cell": {"a": 5.245, "c": 17.42}, "sites": [["K", "6c", 0, 0, 0.2103], ["Mn", "3a", 0, 0, 0], ["C", "6c", 0, 0, 0.4077], ["O", "18h", 0.1419, 0.8581, 0.5911]], "relaxed_in": "r²SCAN+U (U = 1.7 eV on Mn)", "starting_structure": "a calculated one from the Open Quantum Materials Database"}, "ground_state": {"method": "r²SCAN+U", "program": "dft", "energy_above_hull_meV_per_atom": 0}, "notes_on_the_results": {"notes": ["By their coarse meshes of k-points, the list's energies can be several meV off.", "Spins are opposed in 2/3 of the Mn–Mn pairs at 5.25 Å and in 2/3 at 6.55 Å. The spins form alternating (012) layers, 4.0 Å apart.", "This is the lowest state found from four collinear starts. The list's distances and energies, per Mn, are from rougher runs with fewer k-points, on the structure relaxed from parallel spins. With the full k-points, and relaxed only where that promised a gain, this state lies 8.5 meV per Mn below parallel spins. Relaxing this order promised next to no gain, so its structure is the one to which the parallel start relaxed."]}}